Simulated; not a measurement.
{"formula": "TlCd3O4", "space_group": "Pmn2_1", "property": "Bader charges", "method": {"name": "r²SCAN, with Bader's analysis of the density", "program": "our DFT code", "known_error": "In our tests on over 100 crystals, our DFT code's and VASP's mean charges of an element differed by 0.01 e in the median, and by about 0.3 e at most, in perchlorates, where our DFT code's match a calculation with all the electrons."}, "notes": ["A Bader charge is not an oxidation state: in a salt it's usually smaller, and in an alloy it also counts how the atoms share the space.", "Our own script averages the atoms' charges, and gives any maximum of the density on a bond between two like atoms of a non-metal or metalloid to those atoms.", "Electrons between the atoms, as in an electride, count as an atom's unless the density has a maximum there.", "The values leave out spin–orbit coupling."], "values": {"mean_charges_e": {"Tl": 1.19, "Cd": 1.17, "O": -1.18}, "mean_basin_volumes_Å3": {"Tl": 22.2, "Cd": 18.2, "O": 14.7}}, "structure": {"cell": {"a": 7.32, "b": 6.338, "c": 5.839}, "sites": [["Tl", "2a", 0, 0.1664, 0], ["Cd", "2a", 0, 0.8321, 0.4999], ["Cd", "4b", 0.2498, 0.3338, 0.4994], ["O", "2a", 0, 0.1657, 0.3884], ["O", "2a", 0, 0.828, 0.8806], ["O", "4b", 0.2467, 0.6645, 0.38]], "relaxed_in": "r²SCAN", "starting_structure": "a calculated one from the Alexandria database"}, "ground_state": {"method": "r²SCAN", "program": "our DFT code", "energy_above_hull_meV_per_atom": 101, "magnetic_order": "none"}, "run_times": {"this_property": ["Our DFT code, r²SCAN single point with Bader charges (16 atoms, 336 k-points): 48 s on 16 vCPUs (Intel Xeon)."]}}